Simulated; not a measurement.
{"formula": "MnSi", "space_group": "P2_13", "property": "plasma frequency and Fermi velocity", "method": {"name": "r²SCAN", "program": "The DFT code and BoltzTraP2 26.3.1", "known_error": "In our tests on 28 metals, its plasma frequencies missed the measured ones by 13% in the median and were mostly too high, most of all in the magnets Fe and FeSn, at 1.7 and 2.6 times the measured."}, "notes": ["BoltzTraP2 interpolated the bands from 121 irreducible k-points. The sums over the Fermi surface are at 300 K, without spin–orbit coupling. The plasma frequency is Drude's, unscreened. All electrons are taken to have one mean free path λ, which isn't calculated. Correlations that make electrons heavier are left out.", "These are the figures of the magnetic order that is given, and can change much with that order.", "The remaining notes are on the crystal's structure and ground state.", "r²SCAN can give a metal moments that are too large, or that the real one lacks, and can choose the wrong order."], "structure": {"cell": {"a": 4.556}, "sites": [["Mn", "4a", 0.1109, 0.1109, 0.1109], ["Si", "4a", 0.4047, 0.4047, 0.4047]], "relaxed_in": "r²SCAN", "starting_structure": "a measured one from the Crystallography Open Database"}, "values": {"plasma_frequency_eV": 2.83, "rms_fermi_velocity_1e5_m_per_s": 3.79, "resistivity_times_mean_free_path_1e-16_ohm_m2": 24.0, "spin_polarisation_of_current_percent": -79}, "measured": ["The measured plasma energy is 2.32 eV, from 10 to 300 K, by infrared reflectance and ellipsometry, on a single crystal (Mena et al., arXiv:cond-mat/0302608, 2003).", "Measured: plasma energy 2.32 eV (generalised Drude fit to infrared conductivity)."], "ground_state": {"method": "r²SCAN", "program": "dft", "energy_above_hull_meV_per_atom": 0, "magnetic_order": "ferromagnetic"}, "notes_on_the_results": {"notes": ["The mean plasma frequency is 0.92 eV for the majority spin and 2.67 eV for the minority spin, which add in squares. In these sums the two spins have 0.04 and 0.21 states per eV and atom, with root-mean-square velocities of 3.10 and 3.91 × 10⁵ m/s. With one relaxation time, the current's spin polarisation is 79%, in favour of the minority spin."]}, "run_times": {"this_property": ["r²SCAN single point with band energies (8 atoms, 1,024 k-points, bands at 48 k-points, spin-polarised): 68 s on 4 vCPUs (Intel Xeon).", "r²SCAN single point with band energies, 2 runs (8 atoms, 1,024 k-points, spin-polarised): 19 s (bands at 121 k-points) and 21 s (bands at 320 k-points) on 16 vCPUs (AMD EPYC).", "BoltzTraP2, band interpolation and Boltzmann transport, 2 runs (8 atoms, 12 bands): 4 s (121 irreducible k-points) and 5 s (48 irreducible k-points) on 4 vCPUs (Intel Xeon).", "Together these used 16 vCPU-minutes."]}}